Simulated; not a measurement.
{"formula": "NbV2Ge6", "space_group": "C222", "property": "relaxed structure and formation energy", "method": {"name": "r²SCAN", "program": "dft", "known_error": "On magnetic metals in our tests, it missed measured formation enthalpies by 0.08 eV per atom and volumes by 2% on average. Its competing phases and elements may have used any of our builds. Put on one zero, their energies agreed within 0.13 meV per atom in nine of ten, but about one magnetic run in fifty ended in another state."}, "notes": ["A learned potential took the relaxation's first steps, and DFT finished it. No distortion of lower symmetry was looked for, except any that an order of spins or orbitals brings, so the crystal may be unstable against one.", "The hull is built from a list of measured and predicted phases of these elements, in the same method. Most of those were relaxed by a learned potential and then loosely by DFT, which in a few left the potential's cell as it was.", "In our tests the cohesive energies of 22 transition metals missed by 0.4 eV per atom on average, and a compound carries its elements' errors in proportion.", "The states at the Fermi level are averaged over about 0.1 eV.", "A label such as Ge1 counts that element's sites, in the structure's order.", "The formation energy is relative to bcc Nb, bcc V and diamond Ge.", "Our list of phases has no other structure of this formula, so none was compared."], "caution": "Some of these results are doubtful; see the notes after them.", "values": {"formation_energy_eV_per_atom": -0.183, "energy_above_hull_meV_per_atom": 77, "cohesive_energy_eV_per_atom": 4.52, "band_gap_eV": 0.0, "states_at_fermi_level_per_eV_per_atom": 0.37, "unenhanced_sommerfeld_coefficient_mJ_per_K2_per_mol_of_atoms": 0.87, "density_g_per_cm3": 7.71, "volume_Å3_per_atom": 15.08, "magnetic_order": "ferromagnetic", "kind_of_order_is_decided_in_this_method": false, "net_moment_μB_per_formula_unit": 0.97, "dimensions_of_bonding": 3, "is_polar": false, "nearest_neighbours_Å": {"Ge–Ge": 2.58, "V–Ge": 2.59, "Nb–Ge": 2.67}, "neighbours": {"Nb": "10 Ge (4 at 2.67 and 6 at 2.80 Å) and 4 V at 3.28 Å", "V": "10 Ge at 2.59 to 2.82 Å, 2 Nb at 3.28 Å and 2 V at 3.31 Å", "Ge1": "2 V at 2.62 Å, 5 Ge (2 at 2.64, 1 at 2.77 and 2 at 2.82 Å) and 3 Nb at 2.80 Å", "Ge2": "5 Ge at 2.58 to 2.87 Å, 4 V at 2.59 to 2.82 Å and 1 Nb at 2.67 Å"}, "lowest_mixture_of_other_formulas": [{"formula": "V5Ge3", "space_group": "I4/mcm", "share_of_atoms": 0.356, "formation_energy_eV_per_atom": -0.422, "structure_is_from": "the Materials Project"}, {"formula": "NbGe2", "space_group": "P6_222", "share_of_atoms": 0.333, "formation_energy_eV_per_atom": -0.329, "structure_is_from": "the Materials Project"}, {"formula": "Ge", "share_of_atoms": 0.311}], "energy_above_that_mixture_meV_per_atom": 77}, "structure": {"cell": {"a": 4.873, "b": 8.381, "c": 6.647}, "sites": [["Nb", "2a", 0, 0, 0], ["V", "4k", 0.25, 0.25, 0.6683], ["Ge", "4g", 0, 0.3345, 0], ["Ge", "8l", 0.245, 0.4148, 0.3387]], "relaxed_in": "r²SCAN", "before_relaxation": {"source": "a calculated one from the Alexandria database", "space_group": "C222", "cell": {"a": 4.905, "b": 8.446, "c": 6.696}, "sites": [["Nb", "2a", 0, 0, 0], ["V", "4k", 0.25, 0.25, 0.6684], ["Ge", "4g", 0, 0.3342, 0], ["Ge", "8l", 0.2463, 0.4144, 0.339]]}}, "notes_on_the_results": {"notes": ["The magnetic order is undecided, since the lowest states are too close to rank with confidence. DFT often gives a metal weak moments that the real one lacks, so this one's may not be real."]}, "run_times": {"relaxation_and_ground_state": ["The learned potential PET-OMat, first guess at the structure, which DFT may not use (9 atoms): 10 s on 4 vCPUs (Intel Xeon).", "r²SCAN single point, 6 runs (9 atoms): from 11 s (60 k-points, spin-polarised) to 56 s (240 k-points, spin-polarised, light settings) on 4 vCPUs (AMD EPYC), summing to 2.9 min.", "r²SCAN single point, 5 runs (spin-polarised): from 22 s (18 atoms, 120 k-points, light settings) to 71 s (18 atoms, 300 k-points) on 16 vCPUs (AMD EPYC), summing to 3.2 min.", "r²SCAN relaxation, 2 runs (spin-polarised): 21 s (9 atoms, 288 k-points, 6 steps) and 89 s (18 atoms, 300 k-points, 4 steps) on 16 vCPUs (AMD EPYC).", "r²SCAN single point, 4 runs (18 atoms, spin-polarised, light settings): from 39 s to 54 s (both of those: 144 k-points) on 16 vCPUs (AMD EPYC), summing to 3.1 min.", "r²SCAN single point with band energies (9 atoms, 600 k-points, bands at 277 k-points, spin-polarised): 36 s on 16 vCPUs (AMD EPYC).", "Together these used 2.5 vCPU-hours."]}}